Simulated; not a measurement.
{"formula": "NiRu2Ir3", "space_group": "P2_1/m", "property": "Bader charges", "method": {"name": "r²SCAN, with Bader's analysis of the density", "program": "our DFT code", "known_error": "In our tests on over 100 crystals, our DFT code's and VASP's mean charges of an element differed by 0.01 e in the median, and by about 0.3 e at most, in perchlorates, where our DFT code's match a calculation with all the electrons."}, "notes": ["Sites are numbered by element in the order of the structure's list, and are given only where an element's atoms differ by 0.05 e or more.", "A Bader charge is not an oxidation state: in a salt it's usually smaller, and in an alloy it also counts how the atoms share the space.", "Our own script averages the atoms' charges, and gives any maximum of the density on a bond between two like atoms of a non-metal or metalloid to those atoms.", "Electrons between the atoms, as in an electride, count as an atom's unless the density has a maximum there.", "The values leave out spin–orbit coupling."], "structure": {"cell": {"a": 5.342, "b": 3.761, "c": 8.023, "beta": 90.43}, "sites": [["Ni", "2e", 0.1272, 0.25, 0.2514], ["Ru", "2e", 0.1197, 0.25, 0.5825], ["Ru", "2e", 0.6235, 0.25, 0.923], ["Ir", "2e", 0.1203, 0.25, 0.9137], ["Ir", "2e", 0.623, 0.25, 0.2483], ["Ir", "2e", 0.6294, 0.25, 0.5806]], "relaxed_in": "r²SCAN", "starting_structure": "a calculated one from the Alexandria database"}, "values": {"mean_charges_e": {"Ni": 0.22, "Ru": 0.26, "Ir": -0.24}, "charges_of_unlike_sites_e": {"Ru1": 0.23, "Ru2": 0.29}, "mean_basin_volumes_Å3": {"Ni": 10.0, "Ru": 12.8, "Ir": 15.0}}, "ground_state": {"method": "r²SCAN", "program": "our DFT code", "energy_above_hull_meV_per_atom": 45, "magnetic_order": "none"}, "run_times": {"this_property": ["Our DFT code, r²SCAN single point with Bader charges (12 atoms, 550 k-points): 16 s on 16 vCPUs (AMD EPYC)."]}}